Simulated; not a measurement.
{"formula": "EuPd2Al3", "space_group": "P6/mmm", "property": "optical response and colour of a metal", "method": {"name": "r²SCAN", "program": "dft", "known_error": "In our tests on 21 metals, its reflectance near 633 nm missed the measured one by 4 percentage points in the median, but by 19 to 28 in copper, TiN and AuAl₂, and in an earlier test by 38 in VN."}, "notes": ["The spectrum is that of independent particles, without local fields or spin–orbit coupling. The free electrons' damping isn't calculated, but taken as 0.1 eV. The transitions between bands are smeared by 0.1 eV, and their lifetimes, which would smooth peaks and dips, are left out.", "A reflectance is a flat surface's at normal incidence, and the colour is that of its mirror reflection in daylight. They and ε are means over polarisations. The film is free-standing and has that mean ε, and the sunlight is AM1.5G. The sphere is far smaller than the wavelength, and a value for a range is a mean over photon energy.", "These are the figures of the magnetic order that is given, and can change much with that order. The plasma energy and colour can be far off if the moments are false. r²SCAN misplaces the f levels of Eu, so the transitions from or to them are unreliable.", "The lowest plasmon is taken as the first energy at which ε₁ rises through zero with an ε₂ under 2, or under 5 if that zero is sharp. The strongest peak of energy loss can lie far higher. Over 8 eV ε₁ often grazes zero, so the plasmon can be many eV wide, and another zero could have counted. Its energy hasn't been tested against measurement.", "The remaining notes are on the crystal's structure and ground state.", "r²SCAN puts Eu's filled 4f levels too high, which narrows the gap of a compound of divalent Eu or closes it, and its volume can be 5% too small.", "r²SCAN can choose the wrong magnetic order in a metal."], "caution": "The crystal's structure or ground state is in some doubt; see the notes after the results.", "values": {"unscreened_plasma_energy_of_free_electrons_eV": 3.94, "least_unscreened_plasma_energy_over_polarisations_eV": 3.57, "polarisation_of_plasmon_and_onset": "along c", "lowest_plasmon_eV": 14.08, "interband_onset_eV": null, "reflectance_percent": {"450 nm": 49, "550 nm": 57, "633 nm": 63, "650 nm": 65}, "permittivity_at_633_nm": {"ε1": -8.5, "ε2": 12}, "interband_ε2": {"0.5 eV": 103, "0.75 eV": 56, "1 eV": 41, "1.25 eV": 26, "1.5 eV": 20, "2 eV": 12, "3 eV": 7.7, "5 eV": 6.2}, "plasmonic_quality_−ε1/ε2_at_633_nm": 0.71, "colour_CIELAB": {"L*": 80, "a*": 1, "b*": 9, "C*": 9}, "sunlight_absorbed_by_an_opaque_piece_percent": 34, "daylight_through_a_10_nm_film_percent": 36, "width_of_hyperbolic_range_eV": 0.0, "absorption_of_a_small_sphere_in_water_um2_per_um3": {"400 to 700 nm": 27, "700 to 1350 nm": 4.5}, "mean_interband_ε2_from_800_to_2500_nm": 45}, "structure": {"cell": {"a": 9.443, "c": 4.262}, "sites": [["Eu", "1a", 0, 0, 0], ["Eu", "2d", "1/3", "2/3", 0.5], ["Pd", "6l", 0.1844, 0.3688, 0], ["Al", "3f", 0.5, 0, 0], ["Al", "6k", 0.3029, 0, 0.5]], "relaxed_in": "r²SCAN", "starting_structure": "a measured one from the Crystallography Open Database"}, "ground_state": {"method": "r²SCAN", "program": "dft", "energy_above_hull_meV_per_atom": 0, "magnetic_order": "ferromagnetic", "kind_of_order_is_decided_in_this_method": false}, "notes_on_the_results": {"notes": ["The free electrons' plasma energy is 3.94 eV (3.6 across c and 4.6 along c). The plasmon is given for light polarised along c, where the crystal conducts best. That polarisation's ε₁ first rises through zero at 3.37 eV, but with an ε₂ of 7.1 that is too damped to count as a plasmon. The lowest zero that is sharp, or has little loss, is the plasmon at 14.08 eV.", "For light polarised along c, the ε₂ of the transitions between bands is already over 1 at 0.3 eV, the lowest energy that is looked at, so no onset is given. A clear window, in which it stays under 1 just above the plasmon, is looked for only where the plasmon lies under 5 eV.", "The absorption of a small sphere of it in water has no strong, clear peak between 0.5 and 5 eV, but rises to 78 μm² per μm³ by 5 eV. The sphere's plasmon needs ε₁ near −3.5 and a small ε₂.", "From 3.37 eV to 4.22 eV, ε₁ is negative for one polarisation and positive for another. But to count as hyperbolic it has to be larger in size than ε₂ in both, and no such range is 0.05 eV wide. Within that stretch it comes nearest at 3.56 eV, where ε is −1.3 + 8.5i across c and 0.80 + 7.9i along c.", "The remaining notes are on the crystal's structure and ground state.", "The magnetic order is undecided, since the lowest states are too close to rank with confidence."]}, "run_times": {"this_property": ["r²SCAN single point with independent-particle optics (18 atoms, 324 k-points, 162 empty bands, spin-polarised): 1.9 h on 16 vCPUs (AMD EPYC)."]}}